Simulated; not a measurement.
{"film": "Al3Sc", "face": "Al₃Sc(111)", "precursor": "Sc(MeCp)3", "co_reactants": ["Al(CH3)3"], "abbreviations": {"MeCpH": "1-methylcyclopentadiene, C6H8", "MeCp": "methylcyclopentadienyl, C6H7"}, "about": "A calculated cycle of thermal atomic layer deposition (ALD), in growth on one face of the film itself, so it says nothing of nucleation on another material. Its values are calculated, and use a measurement only where they say so. The precursor and the process may never have been tried, and volatility wasn't calculated. * marks an adsorbed species, (g) a gas and (s) a solid. Formulas show which atoms are joined, and no multiple bonds.", "caveat": "In rev-vdW-DF2's tests of this slab with Cl, CO and an adatom, a finer k-mesh than the energies' moved an energy of adsorption by up to 0.03 eV (2.3%), a wider cell (where the site was the same) by 0.04 eV (2.8%), and more held layers by 0.11 eV (7.6%), where the percentages are of those energies' mean size.", "series": ["Thermal ALD on Al₃Sc(111) with Al(CH3)3, in which the metal's precursor changes", "Thermal ALD on Al₃Sc(111) from Sc(MeCp)3, in which the co-reactant changes", "Thermal ALD from Sc(MeCp)3 and Al(CH3)3, in which the film or its face changes"], "conditions": "Sc(MeCp)3 at 10 Pa for 2 s, then Al(CH3)3 at 100 Pa for 10 s, each followed by 5 s in vacuum. Single Al(CH3)3 units are in equilibrium with larger molecules, which are taken to land as such units with no barrier.", "method": {"slab": "The slab was cut from the crystal at rev-vdW-DF2's lattice (a = 4.094 Å), and is 7.3 Å thick, with its lowest 50% of atoms held and Al and Sc outermost. In rev-vdW-DF2 it had the lowest surface energy of 9 endings of 5 low-index faces that aren't polar, each in its smallest cell, at chemical potentials midway between those of the film's equilibria with its two neighbouring solids.", "dft": "Plane-wave PAW DFT in our DFT code. Each adsorbed fragment and each step was calculated alone on a slab about 11 to 14 Å wide. Learned potentials proposed poses and paths, and rev-vdW-DF2 gave the structures and the adsorbates' harmonic vibrations. r²SCAN+rVV10, optB88-vdW and RPBE are single points on those. optB88-vdW is close kin to rev-vdW-DF2, so their agreement shows little. RPBE has no dispersion, and can leave a molecule unbound on those structures, which acts as a false barrier to its landing, so its kinetics means little for bulky precursors.", "network": "The steps were listed by rule: the loss of each ligand, the scissions of small fragments, chosen transfers of H and of ligands, and the ways to volatile products. A step outside that list may be faster. A metal complex or silane that any of our cycles doses is taken only in the pose in which it lands, even where a step makes it on the face. Some have a form that is lower by 0.2 to about 2 eV, so such a step can be far too slow. A larger ligand breaks down only by the one or two routes that a rough search with the learned potential PET-MAD found easiest, and takes H in one order. That choice matters: for one Ru precursor, adding other cycles' carbon fragments cut the growth 7 to 600 times, and the precursor's own deposition thousands of times. The co-reactant by itself runs on all this cycle's steps, which depend on the precursor's ligands, so its own deposit, and whether growth counts as self-limited, can differ greatly between cycles on one face.", "rates": "Harmonic transition-state theory, on the adsorbates' own modes less a saddle's lowest, with those under 50 cm⁻¹ raised to that, and ideal gases with their full entropy. There's no tunnelling, and equivalent paths count once. Diffusion and a molecule's landing in its adsorbed state are assumed to have no barrier. An atom joins or leaves a solid, with no barrier, as a bare adatom. On a flat face a lone one usually lies well above the solid, so the last ligand may leave more easily at a real step or island. A metal atom can also do so with one of the face's O, as at a kink, and in a further run with one halogen. Either can give etching, which may or may not be real. Where DFT's layers of a compound film's own elements, or of Al or Zn, gather into islands, atoms also pass straight between those and the solids, which can speed etching as well as growth, though a step's values are a lone adatom's. Other atoms first have to leave theirs.", "simulation": "Our own mean-field rate equations, with 15 sites a nm² and nothing fitted to measurements, ran from the clean face for up to 100 cycles. Residues can go on building up for thousands, so even a growth that isn't marked as still changing may later fall, or stop. By-products never return, one with a metal, Si or B but no C or H leaves no faster than its vapour pressure in that functional allows (where it isn't also a reactant, and the calculated solids and 100 Pa of O2 can make it up; RPBE's is often many powers of ten above the others', and can give false etching), and the face keeps its structure. In a cycle, residues stay on top and block the face, and a solid that their chemical potentials favour is only noted. The precursor was also run by itself, on the steps that all its cycles on this face share, and once more with its metal's carbides, nitrides, oxides and phosphides free to grow and one atomic layer of the film within reach. Any carbon of its own can also become graphite, with no barrier, in a third such run, and in no other. In those three its own O, and its N except on a nitride, are crowded as its other fragments are. No other solid has a surface of its own, so the model can miss the growth of an oxide that ends a real window. The cycles ended sooner only where they repeated exactly, or were very slow to integrate. Any others are marked as still changing if their deposit varied by over 5% plus 0.005 atoms a nm² in the last 30, unless they swing. A swing's mean can depend on the time steps. The metal and each calculated compound of the film's two elements can grow, with no barrier to nucleation or to mixing, though a bare metal atom reaches a compound only through its pure solid, and one atomic layer of the earlier film can react in each cycle, or in the whole of a reactant's run by itself. Many windows rest on that depth. Bare foreign adatoms that are under 1e-20 a site name no solid, unless the face also holds islands of them, or bare carbon chains.", "crowding": "A fragment's binding weakens as in DFT's layers of it, or of one with the same two or more atoms other than H, and steeply beyond the densest, which a small cell can make too sharp for a large ligand. Any other, and NH3, is raised by the layer's spreading pressure times its van der Waals footprint, and if it's volatile by at most its binding. Any attraction in DFT's layers is left out, unless single atoms gather into islands. A gas with a calculated vapour pressure counts as volatile above 1e-4 Pa, a sharp switch that can itself start or stop the growth. Only this cycle's own layers lend their curves, so another cycle on this face may crowd the same fragment differently. A molecule that may lie on top of the layer takes almost no room, so one that evaporates slowly can pile up past a layer. A metal complex's saddle is raised as its reactants are, and any other by the mean of its two sides. There are no hydrogen bonds between unlike species, so NH3 and H2O are hindered too much. In 5678 of our rev-vdW-DF2 calculations of a fragment or a saddle in a layer of another, made after this rule was chosen, the mean rise was 0.52 eV, and 0.80 eV by this rule, whose mean error was 0.50 eV (77% of the rises' mean size). 40% of those layers were of O, CO, Cl or F, and 75% on pure metals. A full layer can jam, since a step's products need their whole size in it, which can give a false lack of growth. Growth can be very sensitive to those sizes: making one residue 7% smaller cut one cycle's a hundredfold, and giving fragments that differ only in H their own sizes, in place of one, moved some onsets by over 200 K, in several functionals alike. The model also assumes that H crowds only H, that bare metal atoms crowd only each other, that a co-reactant's own O, N, halogen, Si, B, Al or Zn species crowd only each other (but for O beside a halide or oxide precursor), and that all the rest crowd each other. In DFT's layers those groups do crowd each other. The assumption stands in for a real layer's defects and for reactions on top of it, so the groups' amounts can add up to more than a real face holds. One further run has a single group. Where a layer was calculated in two cells, and its lone fragment binds more strongly in the wider one than in the narrower, that gain is left out, as is any smaller repulsion."}, "checks_against_measurements": ["This model missed our pass mark against published processes (70% of each outcome right, and temperatures within 50 K, better than guessing their median and 75% in order). So did an earlier version, whose cases guided its changes. It ran at its own doses, on flat faces, and is fitted to no case, but wasn't built blind to any. Growth counted, self-limited or not, at any temperature that the paper tried, unless one foreign solid stayed favoured. The figures are rev-vdW-DF2's. Its new cases are too few for a pass. Of 6 processes that grew the metal, it grew it in 3, but all of those are just old cases with one more dose. In 6 that grew an oxide or a nitride, it grew no metal, but nothing else either. For 7 precursors, its temperatures of decomposition were a mean 219 K from the published ones (42% of the absolute temperature; +162 K with its sign), or 120 K (23%; +40 K) if their carbon can become graphite, against 85 K for guessing their median. Many of the published ones are only upper bounds, and one is disputed. On the old cases, which are no test of the changes, it grew the metal in 19 of the 24 that did (RPBE in 4, and rev-vdW-DF2 in 2 if every adsorbate crowds every other), and wrongly in 3 of the 11 that didn't. It was off by 78 K (16%; +58 K) in 18 lowest reported temperatures of growth, against 47 K for guessing, and by 267 K (50%; +255 K) in 8 of decomposition, or 126 K (24%; +37 K) with graphite, against 86 K. Temperatures outside 50 to 650 °C count as those ends, and without graphite 9 of the 15 precursors didn't decompose below 650 °C. Most of the processes that grew the metal burn the ligands of Ru, Rh or Ir, and none confirms the model's growth from a chloride, or of a silicide or an aluminide.", "Against the tabulated enthalpies of 26 whole reactions of 12 precursors (halides, carbonyls and RuO₄), for each molecule of precursor, the mean absolute error was 1.57 eV (47% of the mean size) in rev-vdW-DF2, 1.59 (47%) in r²SCAN+rVV10, 1.94 (57%) in optB88-vdW and 1.76 (52%) in RPBE. Every one was too far uphill in every method, so the methods' spread doesn't show this error. VASP repeated three of them in all but RPBE, and was a further 0.05 to 0.36 eV uphill (2% to 13% of the error). In rev-vdW-DF2, 93 differences between them of over 0.3 eV (5.1 on average) were 15% off, and 95% had the right sign. So rev-vdW-DF2 missed our pass mark (0.5 eV and 15%). For 3 that burn two precursors' ligands, the mean absolute error was 5.53 eV (8.9% of the mean size) in rev-vdW-DF2, 4.46 (7.1%) in r²SCAN+rVV10, 5.67 (9.1%) in optB88-vdW and 4.88 (7.8%) in RPBE. So rev-vdW-DF2 missed our pass mark (the same).", "Against 15 barriers of small molecules on Ru, Rh, Ir and NiAl, derived from measurements (three are those of functionals that match molecular beams, one of them RPBE), the mean absolute error was 0.41 eV (46% of the mean size) in rev-vdW-DF2, 0.50 (55%) in r²SCAN+rVV10, 0.35 (39%) in optB88-vdW and 0.16 (18%) in RPBE. On average rev-vdW-DF2 put the 7 from the gas 0.56 eV (77%) too low, the 5 splittings on the surface 0.29 eV (31%) too low and the 3 recombinations 0.28 eV (22%) too high. In rev-vdW-DF2, 29 differences between them of over 0.2 eV (0.87 on average) were 58% off, and 86% had the right sign. So rev-vdW-DF2 missed our pass mark (0.2 eV and 25%, with differences under 50% off and 85% right in sign). RPBE met it. Trends between faces are barely tested. No measured case had a halogen, a precursor or a large ligand, or was on Mo or a silicide.", "Against 9 binding energies of H, O and small molecules on Ru, Rh and Ir, derived from measurements, the mean absolute error was 0.33 eV (29% of the mean size) in rev-vdW-DF2, 0.49 (43%) in r²SCAN+rVV10, 0.33 (29%) in optB88-vdW and 0.29 (25%) in RPBE. In rev-vdW-DF2, all of them were too strong. RPBE's error is mostly that of NH₃ and two alkanes, which it binds too weakly or not at all. In rev-vdW-DF2, 7 differences between them of over 0.2 eV (0.61 on average) were 25% off, and 100% had the right sign. So rev-vdW-DF2 missed our pass mark (0.2 eV and 25%, with differences under 50% off and 85% right in sign). Trends between faces are barely tested. No measured case had a halogen, a precursor or a large ligand, or was on Mo or a compound."], "this_network": {"fragments": 52, "steps": {"with a saddle": 67, "with an estimated top": 3}, "layers": 10}, "how_steps_are_given": "Each functional's list is the reaction energy and the barrier (electronic, in eV), and log10 of the rate constant per second at 200, 300 and 400 °C. All are for the bare face, and count from reactants that lie apart, so crowding changes them. A rate is the constant times each reactant's coverage, and a landing's is for one site at its dose's pressure. The bonds and the prefactor are rev-vdW-DF2's, and the prefactor goes with the electronic barrier at 300 °C. The lists of fastest steps rank only scissions, chosen transfers and desorption, and not additions or most other reverse steps, which may be faster.", "cycle": {"simulation": "rev-vdW-DF2's at 400 °C", "outcome": "the cycles deposit an excess of the co-reactant's metal, with solid C favoured; the co-reactant by itself, from the clean face, goes on depositing its own metal", "route": "A closed route for one unit of film, which doesn't run at any useful rate. It's pieced together from the commonest steps in any of that simulation's cycles, with a preference for taking up a co-reactant and for ordinary by-products.", "net": {"reaction": "Sc(MeCp)3(g) + 3 Al(CH3)3(g) → Al3Sc(s) + 3 cyclo[C(CH2)CHCHCHCH](g) + 9/2 C2H4(g) + 6 H2(g)", "electronic energy, and free energy at 200, 300 and 400 °C with each gas at 1 bar, in eV": {"rev-vdW-DF2": [9.97, 3.59, 2.52, 1.44], "r²SCAN+rVV10": [11.34, 4.96, 3.88, 2.8], "optB88-vdW": [10.32, 3.94, 2.86, 1.78], "RPBE": [8.92, 2.54, 1.46, 0.39]}, "agreement": "The functionals agree on the sign at 300 °C, where they differ by up to 2.42 eV, or 90% of its mean size.", "by_other_methods": {"about": "Enthalpy at 298 K, partly from measurement. The gases and the solid's free atoms are in each method, in Gaussians, with rev-vdW-DF2's vibrations. The atoms condense by their elements' measured enthalpies of sublimation (CRC Handbook, 2000), and a compound forms from its elements in rev-vdW-DF2. It has no spin–orbit coupling, whose lowering of a heavy atom would put deposition further downhill. No rate or simulation uses it. Against the tabulated enthalpies of 12 reductions of gaseous halides and oxides by H₂, the mean absolute error was 0.46 eV (20% of the mean size) in ωB97M-V, 0.55 (23%) in ωB97M(2) and 0.35 (15%) in CCSD(T). So ωB97M-V missed our pass mark (0.5 eV and 15%). On the 26 reactions by which the slabs' methods were checked, the mean absolute error was 0.72 eV (21% of the mean size) in ωB97M-V, 0.85 (25%) in ωB97M(2) and 0.32 (9.4%) in CCSD(T). On the 3 that burn ligands, the mean absolute error was 1.68 eV (2.7% of the mean size) in ωB97M-V, 1.68 (2.7%) in ωB97M(2) and 0.32 (2.1%) in CCSD(T) (on the 1 that gave a value). No scored case had Rh or Ir.", "enthalpy_at_25_°C_eV": {"CCSD(T)": 9.57, "ωB97M-V": 10.19, "ωB97M(2)": 10.14}}}, "doses": [{"dose": "Sc(MeCp)3", "sum": "Sc(MeCp)3(g) + 3 Al* → Al3Sc(s) + 3 cyclo[C(CH2)CHCHCHCH](g) + 3/2 H2(g)", "steps": [{"step": "Sc(MeCp)3(g) → Sc(MeCp)3*", "rev-vdW-DF2": [-1.63, 0.0, 3.7, 3.6, 3.6], "r²SCAN+rVV10": [-1.64, 0.0, 3.7, 3.6, 3.6], "optB88-vdW": [-1.71, 0.0, 3.7, 3.6, 3.6], "RPBE": [-0.14, 0.0, -1.6, -1.6, -1.7]}, {"step": "Sc(MeCp)3* → Sc(MeCp)2* + (MeCp)*", "note": "Its top isn't a converged saddle, but is held where a learned potential's was.", "rev-vdW-DF2": [-0.78, 4.6, 6.0, 7.0], "r²SCAN+rVV10": [-0.76, 0.86, 3.9, 5.4, 6.4], "optB88-vdW": [-0.67, 0.84, 4.1, 5.6, 6.6], "RPBE": [-0.15, 1.33, -1.2, 1.2, 2.9], "log10_prefactor": 12.9}, {"step": "Sc(MeCp)2* → Sc(MeCp)* + (MeCp)*", "note": "Its top is the highest of several saddles.", "rev-vdW-DF2": [-0.1, 0.54, 7.4, 8.4, 9.2], "r²SCAN+rVV10": [-0.1, 0.64, 6.4, 7.6, 8.4], "optB88-vdW": [-0.07, 0.54, 7.5, 8.5, 9.2], "RPBE": [-0.3, 0.35, 9.4, 10.1, 10.6], "bonds_at_the_saddle": "Sc–C 4.23 Å", "log10_prefactor": 13.2}, {"step": "Sc(MeCp)* → Sc(cyclo[C(CH2)CHCHCHCH])* + H*", "rev-vdW-DF2": [0.21, 1.0, 3.6, 5.2, 6.4], "r²SCAN+rVV10": [0.19, 1.09, 2.7, 4.5, 5.7], "optB88-vdW": [0.23, 1.03, 3.3, 4.9, 6.1], "RPBE": [0.54, 1.14, 2.1, 4.0, 5.3], "bonds_at_the_saddle": "C–H 1.75 Å", "log10_prefactor": 14.0}, {"step": "Sc(cyclo[C(CH2)CHCHCHCH])* → Sc* + cyclo[C(CH2)CHCHCHCH]*", "note": "Its top is the highest of several saddles.", "rev-vdW-DF2": [1.16, 1.93, -7.4, -3.8, -1.3], "r²SCAN+rVV10": [1.39, 2.31, -11.5, -7.2, -4.2], "optB88-vdW": [1.19, 1.94, -7.6, -4.0, -1.4], "RPBE": [1.44, 2.21, -10.5, -6.3, -3.4], "bonds_at_the_saddle": "Sc–C 4.13 Å", "log10_prefactor": 13.1}, {"step": "(MeCp)* → cyclo[C(CH2)CHCHCHCH]* + H*", "times": "2", "rev-vdW-DF2": [0.07, 1.32, 0.5, 2.6, 4.2], "r²SCAN+rVV10": [0.02, 1.33, 0.4, 2.5, 4.1], "optB88-vdW": [0.08, 1.35, 0.2, 2.4, 3.9], "RPBE": [0.29, 1.45, -1.0, 1.4, 3.2], "bonds_at_the_saddle": "C–H 1.65 Å", "log10_prefactor": 14.2}, {"step": "cyclo[C(CH2)CHCHCHCH]* → cyclo[C(CH2)CHCHCHCH](g)", "times": "3", "rev-vdW-DF2": [2.49, 2.49, -7.9, -3.4, -0.3], "r²SCAN+rVV10": [2.62, 2.62, -9.3, -4.6, -1.3], "optB88-vdW": [2.45, 2.45, -7.4, -3.0, 0.0], "RPBE": [1.2, 1.2, 5.8, 7.9, 9.3], "log10_prefactor": 18.5}, {"step": "2 H* → H2*", "times": "3/2", "note": "Its top is the highest of several saddles.", "rev-vdW-DF2": [0.59, 1.05, 2.3, 4.3, 5.6], "r²SCAN+rVV10": [0.71, 1.14, 1.3, 3.5, 4.9], "optB88-vdW": [0.6, 1.1, 1.8, 3.8, 5.2], "RPBE": [0.52, 1.03, 2.5, 4.4, 5.8], "bonds_at_the_saddle": "H–H 1.01 Å", "log10_prefactor": 13.5}, {"step": "H2* → H2(g)", "times": "3/2", "rev-vdW-DF2": [0.28, 0.28, 11.8, 12.1, 12.3], "r²SCAN+rVV10": [0.3, 0.3, 11.5, 11.9, 12.2], "optB88-vdW": [0.27, 0.27, 11.9, 12.2, 12.4], "RPBE": [0.09, 0.09, 13.0, 13.1, 13.1], "log10_prefactor": 14.6}, {"step": "Sc* → Sc(s)", "reaction_energy_eV": {"rev-vdW-DF2": -0.43, "r²SCAN+rVV10": -0.4, "optB88-vdW": -0.45, "RPBE": -0.41}}, {"step": "1/2 Sc(s) + Al* → 1/2 ScAl2(s)", "times": "2", "reaction_energy_eV": {"rev-vdW-DF2": -0.8, "r²SCAN+rVV10": -0.86, "optB88-vdW": -0.74, "RPBE": -0.82}}, {"step": "ScAl2(s) + Al* → Al3Sc(s)", "reaction_energy_eV": {"rev-vdW-DF2": -0.48, "r²SCAN+rVV10": -0.39, "optB88-vdW": -0.41, "RPBE": -0.42}}]}, {"dose": "Al(CH3)3", "sum": "3 Al(CH3)3(g) → 3 Al* + 9/2 C2H4(g) + 9/2 H2(g)", "steps": [{"step": "Al(CH3)3(g) → Al(CH3)3*", "times": "3", "rev-vdW-DF2": [-1.07, 0.0, 5.0, 4.9, 4.9], "r²SCAN+rVV10": [-1.15, 0.0, 5.0, 4.9, 4.9], "optB88-vdW": [-1.11, 0.0, 5.0, 4.9, 4.9], "RPBE": [-0.2, 0.0, 1.9, 1.7, 1.6]}, {"step": "Al(CH3)3* → Al(CH3)2* + CH3*", "times": "3", "rev-vdW-DF2": [-0.35, 0.21, 9.8, 10.2, 10.4], "r²SCAN+rVV10": [-0.42, 0.16, 10.3, 10.6, 10.8], "optB88-vdW": [-0.3, 0.25, 9.4, 9.8, 10.1], "RPBE": [-0.28, 0.3, 8.8, 9.4, 9.8], "bonds_at_the_saddle": "Al–C 2.40 Å", "log10_prefactor": 12.0}, {"step": "Al(CH3)2* → Al(CH3)* + CH3*", "times": "3", "rev-vdW-DF2": [0.06, 0.84, 3.7, 5.2, 6.3], "r²SCAN+rVV10": [-0.02, 4.1, 5.6, 6.6], "optB88-vdW": [0.08, 0.87, 3.3, 4.9, 6.0], "RPBE": [0.09, 0.89, 3.2, 4.8, 5.9], "bonds_at_the_saddle": "Al–C 2.23 Å", "log10_prefactor": 12.6}, {"step": "Al(CH3)* → Al* + CH3*", "times": "3", "rev-vdW-DF2": [0.27, 1.21, 1.0, 3.1, 4.7], "r²SCAN+rVV10": [0.29, 1.36, -0.7, 1.8, 3.5], "optB88-vdW": [0.29, 1.19, 1.2, 3.3, 4.8], "RPBE": [0.53, 1.39, -0.9, 1.6, 3.3], "bonds_at_the_saddle": "Al–C 3.01 Å", "log10_prefactor": 13.8}, {"step": "CH3* → CH2* + H*", "times": "9", "rev-vdW-DF2": [-0.32, 0.99, 3.8, 5.4, 6.5], "r²SCAN+rVV10": [-0.38, 1.02, 3.5, 5.1, 6.3], "optB88-vdW": [-0.34, 1.04, 3.2, 4.9, 6.1], "RPBE": [-0.17, 1.11, 2.5, 4.3, 5.6], "bonds_at_the_saddle": "C–H 1.59 Å", "log10_prefactor": 14.1}, {"step": "CH2* → CH* + H*", "times": "9", "rev-vdW-DF2": [0.47, 1.29, 1.1, 3.2, 4.7], "r²SCAN+rVV10": [0.41, 1.38, 0.0, 2.3, 4.0], "optB88-vdW": [0.41, 1.29, 1.0, 3.2, 4.7], "RPBE": [0.58, 1.33, 0.6, 2.8, 4.4], "bonds_at_the_saddle": "C–H 1.71 Å", "log10_prefactor": 14.5}, {"step": "2 CH* → C2H2*", "times": "9/2", "rev-vdW-DF2": [-0.45, 0.61, 6.1, 7.3, 8.1], "r²SCAN+rVV10": [-0.24, 0.81, 3.9, 5.5, 6.5], "optB88-vdW": [-0.34, 0.67, 5.4, 6.7, 7.6], "RPBE": [-0.64, 0.54, 6.8, 7.9, 8.6], "bonds_at_the_saddle": "C–C 2.39 Å", "log10_prefactor": 12.6}, {"step": "C2H2* + H* → CH2CH*", "times": "9/2", "rev-vdW-DF2": [0.28, 0.72, 5.4, 6.8, 7.7], "r²SCAN+rVV10": [0.3, 0.78, 4.7, 6.2, 7.2], "optB88-vdW": [0.32, 0.78, 4.8, 6.2, 7.3], "RPBE": [0.27, 0.73, 5.3, 6.6, 7.6], "bonds_at_the_saddle": "C–H 1.44 Å", "log10_prefactor": 13.1}, {"step": "CH2CH* + H* → C2H4*", "times": "9/2", "rev-vdW-DF2": [-0.2, 0.81, 4.3, 5.8, 6.9], "r²SCAN+rVV10": [-0.21, 0.88, 3.6, 5.2, 6.4], "optB88-vdW": [-0.18, 0.85, 3.9, 5.5, 6.6], "RPBE": [-0.33, 0.76, 4.8, 6.3, 7.3], "bonds_at_the_saddle": "C–H 1.74 Å", "log10_prefactor": 13.0}, {"step": "C2H4* → C2H4(g)", "times": "9/2", "rev-vdW-DF2": [0.99, 0.99, 6.5, 8.3, 9.5], "r²SCAN+rVV10": [1.14, 1.14, 4.9, 6.9, 8.3], "optB88-vdW": [0.96, 0.96, 6.8, 8.5, 9.7], "RPBE": [0.26, 0.26, 13.0, 13.1, 13.1], "log10_prefactor": 17.0}, {"step": "2 H* → H2*", "times": "9/2", "values": "as above"}, {"step": "H2* → H2(g)", "times": "9/2", "values": "as above"}]}]}, "competing_reactions": {"fastest_steps_of_each_reactant_and_ligand": {"Sc(MeCp)3*": [{"step": "Sc(MeCp)3* → Sc(MeCp)2* + (MeCp)*", "values": "as above"}, {"step": "Sc(MeCp)3* → Sc(MeCp)3(g)", "rev-vdW-DF2": [1.63, 1.63, 2.3, 5.2, 7.2], "r²SCAN+rVV10": [1.64, 1.64, 2.2, 5.1, 7.1], "optB88-vdW": [1.71, 1.71, 1.5, 4.5, 6.7], "RPBE": [0.14, 0.14, 13.0, 13.1, 13.1], "log10_prefactor": 19.5}, {"step": "Sc(MeCp)3* → Sc(cyclo[C(CH2)CHCHCHCH])(MeCp)2* + H*", "rev-vdW-DF2": [-0.34, 1.21, 2.1, 4.1, 5.5], "r²SCAN+rVV10": [-0.32, 1.26, 1.5, 3.6, 5.0], "optB88-vdW": [-0.29, 1.23, 1.9, 3.9, 5.3], "RPBE": [0.68, 1.27, 1.4, 3.5, 5.0], "bonds_at_the_saddle": "C–H 1.68 Å", "log10_prefactor": 14.7}], "Al(CH3)3*": [{"step": "Al(CH3)3* → Al(CH3)2* + CH3*", "values": "as above"}, {"step": "Al(CH3)3* → Al(CH3)3(g)", "rev-vdW-DF2": [1.07, 1.07, 6.8, 8.6, 9.9], "r²SCAN+rVV10": [1.15, 1.15, 5.9, 7.9, 9.3], "optB88-vdW": [1.11, 1.11, 6.4, 8.3, 9.6], "RPBE": [0.2, 0.2, 13.0, 13.1, 13.1], "log10_prefactor": 18.1}], "(MeCp)*": [{"step": "(MeCp)* → cyclo[C(CH2)CHCHCHCH]* + H*", "values": "as above"}], "CH3*": [{"step": "CH3* → CH2* + H*", "values": "as above"}, {"step": "CH3* → CH3(g)", "rev-vdW-DF2": [2.17, 2.17, -5.7, -1.9, 0.8], "r²SCAN+rVV10": [2.07, 2.07, -4.6, -1.0, 1.6], "optB88-vdW": [2.15, 2.15, -5.4, -1.6, 1.0], "RPBE": [1.66, 1.66, -0.2, 2.7, 4.6], "log10_prefactor": 17.2}]}, "the_precursor_alone": {"about": "One dose and purge of the precursor on the clean face at 400 °C, in rev-vdW-DF2's simulation.", "gases_given_off_less_taken_up_per_nm2": {"H2(g)": 5.8, "Sc(MeCp)3(g)": -0.82, "cyclo[C(CH2)CHCHCHCH](g)": 0.33}, "left_on_each_nm2": {"C2*": 3.8, "C*": 1.7, "Sc(cyclo[C(CH2)CHCHCHCH])*": 0.57, "Al*": 0.16}, "one_of_its_routes": "Sc(MeCp)3(g) → Sc(cyclo[C(CH2)CHCHCHCH])* + 2 cyclo[C(CH2)CHCHCHCH](g) + 3/2 H2(g)", "steps": [{"step": "Sc(MeCp)3(g) → Sc(MeCp)3*", "values": "as above"}, {"step": "Sc(MeCp)3* → Sc(MeCp)2* + (MeCp)*", "values": "as above"}, {"step": "Sc(MeCp)2* → Sc(MeCp)* + (MeCp)*", "values": "as above"}, {"step": "Sc(MeCp)* → Sc(cyclo[C(CH2)CHCHCHCH])* + H*", "values": "as above"}, {"step": "(MeCp)* → cyclo[C(CH2)CHCHCHCH]* + H*", "times": "2", "values": "as above"}, {"step": "cyclo[C(CH2)CHCHCHCH]* → cyclo[C(CH2)CHCHCHCH](g)", "times": "2", "values": "as above"}, {"step": "2 H* → H2*", "times": "3/2", "values": "as above"}, {"step": "H2* → H2(g)", "times": "3/2", "values": "as above"}]}, "by_thermodynamics": {"about": "Each reactant's most favourable overall reaction by itself or with the film, whatever its rate, among the calculated solids and this network's gases, by rev-vdW-DF2's free energy at 300 °C.", "Sc(MeCp)3": {"reaction": "8 Al3Sc(s) + Sc(MeCp)3(g) → 6 Al4C3(s) + 9 ScH2(s) + 3/2 H2(g)", "electronic energy, and free energy at 200, 300 and 400 °C with each gas at 1 bar, in eV": {"rev-vdW-DF2": [-10.09, -10.74, -10.38, -10.03], "r²SCAN+rVV10": [-12.29, -12.94, -12.57, -12.22], "optB88-vdW": [-13.68, -14.34, -13.97, -13.62], "RPBE": [-1.08, -1.73, -1.36, -1.01]}, "agreement": "The functionals agree on the sign at 300 °C, where they differ by up to 12.61 eV, or 132% of its mean size."}, "Al(CH3)3": {"reaction": "Al3Sc(s) + Al(CH3)3(g) → Al4C3(s) + ScH2(s) + 7/2 H2(g)", "electronic energy, and free energy at 200, 300 and 400 °C with each gas at 1 bar, in eV": {"rev-vdW-DF2": [-0.55, -2.01, -2.15, -2.3], "r²SCAN+rVV10": [-0.65, -2.11, -2.25, -2.4], "optB88-vdW": [-0.97, -2.43, -2.57, -2.72], "RPBE": [1.2, -0.26, -0.4, -0.55]}, "agreement": "The functionals agree on the sign at 300 °C, where they differ by up to 2.17 eV, or 118% of its mean size."}}, "decomposition_in_the_gas": {"method": "Single points in Gaussian bases in our DFT code, on PBE0-D3(BJ) structures, for the single steps that a search with the learned potential OrbMol-v2 found likeliest. Saddles have transition-state theory's rates, and bonds that break without one a ceiling, from rejoining at every collision. The rates are for 10 Pa of the vapour in 100 Pa of N2, and are forward ones alone, so less is lost where the products rejoin. Surfaces, chains and routes of several steps aren't counted, and can be far faster. Against 5 measured rates of silanes' and aluminium alkyls' eliminations at high pressure, the rates were off by a mean factor of 18.1 in ωB97M-V, 19.8 in PBE0-D3(BJ) and 86.0 in r²SCAN-D4. As free-energy barriers, in ωB97M-V, 8 differences between them of over 0.2 eV (0.68 on average) were 29% off, and 100% had the right sign. So ωB97M-V missed our pass mark (tenfold, with differences under 50% off and 85% right in sign). No transition metal's rate was checked, nor the slowing at low pressure. These rates aren't in the simulation.", "Sc(MeCp)3": {"fastest_at_400_°C": "Sc(MeCp)3 → Sc(MeCp)2 + MeCp", "doubts": ["The total lacks Sc(MeCp)3 → ScH(MeCp)2 + cyclo[C(CH2)CHCHCHCH], which has no rate but may be faster."], "log10 of a ceiling on the calculated channels' forward rate per second at 200, 300 and 400 °C": {"ωB97M-V": [-8.9, -5.0, -1.7], "PBE0-D3(BJ)": [-5.7, -2.4, -0.1], "r²SCAN-D4": [-4.4, -1.4, 0.8], "ωB97M(2)": [-8.0, -4.4, -1.8], "CCSD(T)": [-7.2, -3.8, -1.3]}}, "Al(CH3)3": {"fastest_at_400_°C": "Al(CH3)3 → Al(CH3)2 + CH3", "log10 of a ceiling on the calculated channels' forward rate per second at 200, 300 and 400 °C": {"ωB97M-V": [-21.6, -14.8, -9.9], "PBE0-D3(BJ)": [-18.9, -12.6, -8.1], "r²SCAN-D4": [-17.6, -11.4, -7.1], "ωB97M(2)": [-21.1, -14.3, -9.6], "CCSD(T)": [-20.3, -13.7, -9.0]}}}}, "simulated_growth": {"about": "Simulated every 25 °C. Growth is the metal's atoms a nm² in the last cycle, and counts from 0.15. It's unlimited, as in chemical vapour deposition, if it's over 30 or if a dose of the precursor by itself still deposits over a quarter as much after 200 to 1,900 s of it, on the shared steps, which lack any traps or routes that this cycle's add. That deposit may then still be changing, by tenfold or more. What one reactant deposits otherwise is named at about that share, and etching is a net loss of the metal. Such rates assume an endless supply of gas. Self-limited growth needn't be saturated, since the cycle may clear the residues that stop a reactant by itself. A window is where growth is self-limited, the metal's share of the deposit is within 9 at.% of the film's, the precursor doesn't go on depositing with its residues, and no foreign solid is named. One is named only if it's favoured at the end of every dose (in unlimited growth, of the precursor's), among the elements and the incomplete set of compounds, nearly all binary, that were calculated. The face also has to hold over one atom a nm² of each of its foreign elements, even if only in whole ligands, so a solid may be favoured within a window too. Of several, the one that gains most for each of its atoms is named, though another may be more stable. All four functionals put every checked deposition from a halide, a carbonyl or RuO4 too far uphill, by about half of its enthalpy's mean size, so a lack of growth, or etching, may be false even where they agree.", "doubt": "Any metal from the precursor by itself grows at this compound face's rates, though it would soon cover the face, so such growth may be false. As the precursor lands, a ligand already lets go of much of its hold on the metal, so its binding includes that, and its first barriers aren't those of the whole molecule. Whether a search finds such a form is partly chance, and can make similar precursors' binding differ by over 2 eV. The precursor's carbon has no sink in the model's main runs, so any that stays shuts the face, and limits the growth by assumption. A lack of deposition by the precursor alone, or a window's upper end, is therefore no sign that it's stable. In the other limit, if its carbon can also become graphite with no barrier, which may be too easy, the precursor alone first goes on depositing at 375 °C in rev-vdW-DF2. Only bare C atoms and chains become graphite, so any other fragments can jam the face, and delay that by over 100 K.", "rev-vdW-DF2": {"outcomes": {"50 to 325 °C": "no growth of Al3Sc, with solid C favoured", "350 °C": "no growth of Al3Sc, with solid C favoured; the co-reactant by itself, from the clean face, goes on depositing its own metal", "375 to 650 °C": "the cycles deposit an excess of the co-reactant's metal, with solid C favoured; the co-reactant by itself, from the clean face, goes on depositing its own metal"}, "°C": [100, 150, 200, 250, 300, 350, 400], "Sc in a cycle": [0, 0, 0, 0, 0, 0, 0], "Al in a cycle": [0, 0, 0, 0, 0.0077, 0.41, 1.9], "Sc from the precursor alone, with no sink for its carbon": [0, 0, 0, 0, 0, 0.012, 0.015], "Sc from the precursor alone, if its residues can form solids, and its carbon graphite, with no barrier": [0, 0, 0, 0, 0, 0.064, 0.83], "atoms from Al(CH3)3 alone, in one dose after a long exposure of the clean face": [0, 0, 0, 0, 0, 0.24, 0.64], "still_changing_in_the_last_cycle": "325 to 525 °C", "C left in broken ligands by its first dose": [1.8, 11, 13, 16, 17, 16, 13], "at_350_°C_where_the_cycles_give_no_growth": {"left_on_each_nm2": {"Al*": 14, "Al(CH3)*": 5.6, "C2*": 4.9, "CCHCHCC*": 1.1}, "most_limiting_step": "The face is still slowly filling with C, of which the doses remove less than they bring."}}, "r²SCAN+rVV10": {"outcomes": {"50 °C": "no growth of Al3Sc, with solid Al4C3 favoured", "75 to 250 °C": "no growth of Al3Sc, with solid C favoured", "275 to 300 °C": "no growth of Al3Sc, with solid C favoured; the co-reactant by itself, from the clean face, goes on depositing its own metal", "325 to 650 °C": "the cycles deposit an excess of the co-reactant's metal, with solid C favoured; the co-reactant by itself, from the clean face, goes on depositing its own metal"}, "°C": [100, 150, 200, 250, 300, 350, 400], "Sc in a cycle": [0, 0, 0, 0, 0, 0, 0], "Al in a cycle": [0, 0, 0, 0, 0.8, 8.6, 62], "Sc from the precursor alone, with no sink for its carbon": [0, 0, 0, 0, 0, 0, 0], "Sc from the precursor alone, if its residues can form solids, and its carbon graphite, with no barrier": [0, 0, 0, 0, 0, 0, 0], "atoms from Al(CH3)3 alone, in one dose after a long exposure of the clean face": [0, 0, 0, 0, 0.8, 5.8, 7.2], "still_changing_in_the_last_cycle": "450 to 575 °C", "C left in broken ligands by its first dose": [1.2, 5.5, 12, 15, 17, 16, 13], "at_300_°C_where_the_cycles_give_no_growth": {"left_on_each_nm2": {"Al*": 14, "Al(CH3)*": 3.4, "cyclo[CCCHCHCH]*": 1.0, "C2*": 1.0}, "most_limiting_step": "The face is still slowly filling with C, of which the doses remove less than they bring."}}, "optB88-vdW": {"outcomes": {"50 to 75 °C": "no growth of Al3Sc, with solid Al4C3 favoured", "100 to 325 °C": "no growth of Al3Sc, with solid C favoured", "350 to 375 °C": "no growth of Al3Sc, with solid C favoured; the co-reactant by itself, from the clean face, goes on depositing its own metal", "400 °C": "the cycles deposit an excess of the co-reactant's metal, with solid C favoured; the co-reactant by itself, from the clean face, goes on depositing its own metal", "425 to 650 °C": "the cycles deposit an excess of the co-reactant's metal, with solid C favoured; the co-reactant by itself, from the clean face, goes on depositing its own metal; the precursor by itself deposits more if its residues can form Sc2C3"}, "°C": [100, 150, 200, 250, 300, 350, 400], "Sc in a cycle": [0, 0, 0, 0, 0, 0, 0], "Al in a cycle": [0, 0, 0, 0, 0.0071, 0.28, 1.7], "Sc from the precursor alone, with no sink for its carbon": [0, 0, 0, 0, 0, 0.014, 0.023], "the same if its residues can form solids": [0, 0, 0, 0, 0, 0.026, 0.12], "Sc from the precursor alone, if its residues can form solids, and its carbon graphite, with no barrier": [0, 0, 0, 0, 0, 0.046, 0.63], "atoms from Al(CH3)3 alone, in one dose after a long exposure of the clean face": [0, 0, 0, 0, 0, 0.18, 0.77], "still_changing_in_the_last_cycle": "325 to 600 °C", "C left in broken ligands by its first dose": [1.7, 9.8, 13, 14, 15, 15, 12], "at_375_°C_where_the_cycles_give_no_growth": {"left_on_each_nm2": {"Al*": 14, "C2*": 6.8, "Al(CH3)*": 6.5, "C*": 0.26}}}, "RPBE": {"outcomes": {"50 to 75 °C": "no growth of Al3Sc", "100 to 300 °C": "no growth of Al3Sc, with solid C favoured", "325 °C": "no growth of Al3Sc, with solid C favoured; the co-reactant by itself, from the clean face, goes on depositing its own metal", "350 to 650 °C": "the cycles deposit an excess of the co-reactant's metal, with solid C favoured; the co-reactant by itself, from the clean face, goes on depositing its own metal"}, "°C": [100, 150, 200, 250, 300, 350, 400], "Sc in a cycle": [0, 0, 0, 0, 0, 0, 0], "Al in a cycle": [0, 0, 0, 0.19, 0.57, 1.7, 2.5], "Sc from the precursor alone, with no sink for its carbon": [0, 0, 0, 0, 0, 0, 0], "Sc from the precursor alone, if its residues can form solids, and its carbon graphite, with no barrier": [0, 0, 0, 0, 0, 0, 0], "atoms from Al(CH3)3 alone, in one dose after a long exposure of the clean face": [0, 0, 0, 0.016, 0.14, 0.92, 2.5], "still_changing_in_the_last_cycle": "225 and 300 to 325 °C", "C left in broken ligands by its first dose": [0, 0, 0, 0, 0, 0, 0], "at_325_°C_where_the_cycles_give_no_growth": {"left_on_each_nm2": {"Al*": 14, "cyclo[CCCHCHCH]*": 3.0, "C2*": 1.0, "Al(CH3)*": 0.86}}}, "rev-vdW-DF2, if every adsorbate crowds every other": {"50 °C": "no growth of Al3Sc", "75 to 125 °C": "no growth of Al3Sc, with solid Al4C3 favoured", "150 to 325 °C": "no growth of Al3Sc, with solid C favoured", "350 °C": "no growth of Al3Sc, with solid C favoured; the co-reactant by itself, from the clean face, goes on depositing its own metal", "375 °C": "the cycles deposit an excess of the co-reactant's metal, with solid C favoured; the co-reactant by itself, from the clean face, goes on depositing its own metal", "400 to 650 °C": "the cycles deposit an excess of the co-reactant's metal, with solid C favoured; the co-reactant by itself, from the clean face, goes on depositing its own metal; the precursor by itself deposits more if its residues can form Sc2C3"}}, "one_simulated_cycle": {"about": "Cycle 100 of rev-vdW-DF2's simulation at 400 °C, on each nm². Only the largest amounts are given.", "doses": [{"dose": "Sc(MeCp)3", "gases_given_off_less_taken_up": {"CH3(g)": 1.2, "Al(CH3)3(g)": 0.0088}, "left_after_its_purge": {"Al*": 14, "C2*": 6.6, "Al(CH3)*": 3.6, "C*": 0.18, "CCHCHCC*": 0.17}, "change_in_solids": {"Al(s)": 1.2}}, {"dose": "Al(CH3)3", "gases_given_off_less_taken_up": {"CH3(g)": 4.6, "Al(CH3)3(g)": -1.9}, "left_after_its_purge": {"Al*": 14, "C2*": 6.6, "Al(CH3)*": 4.8, "C*": 0.17, "CCHCHCC*": 0.17}, "change_in_solids": {"Al(s)": 0.75}}]}, "simulated_window_up_to_400_°C": {"rev-vdW-DF2": "none", "r²SCAN+rVV10": "none", "optB88-vdW": "none", "RPBE": "none", "agreement": "No functional has one.", "rev-vdW-DF2, if every adsorbate crowds every other": "none"}}